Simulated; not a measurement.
{"formula": "Y4GeTe4", "space_group": "C2/m", "property": "point defect", "of": {"defect": "interstitial H"}, "method": {"name": "r²SCAN+rVV10 supercell at one k-point, searched from several starting structures in PBEsol, corrected for its size, and set against HSE06's band edges", "program": "VASP 6.6.1, with our DFT code for the band edges and the permittivity, and pydefect 0.10.1 for the correction", "known_error": "Hydrogen's levels were 0.07 eV from measured ones on average in eight semiconductors; formation energies were 0.5 eV off for Schottky and Frenkel pairs, nearly all in halides, and a like calculation of neutral oxygen vacancies was 0.8 eV off; those tests had no host whose gap r²SCAN closes."}, "notes": ["H₂ is taken as no richer than at 1000 K and 1 bar, and all else is at 0 K."], "caution": "Some of these results are doubtful; see the notes after them.", "structure": {"cell": {"a": 14.326, "b": 4.29, "c": 10.53, "beta": 120.02}, "sites": [["Y", "4i", 0.1922, 0, 0.2917], ["Y", "4i", 0.4102, 0, 0.0944], ["Ge", "2a", 0, 0, 0], ["Te", "4i", 0.1945, 0, 0.7979], ["Te", "4i", 0.3987, 0, 0.5952]], "relaxed_in": "r²SCAN+rVV10", "starting_structure": "a guess, made by putting other elements into another crystal's structure, and relaxing or resizing it with learned potentials"}, "values": {"host_band_gap_eV": 0.17, "stable_charges": [1, 0], "transition_levels": [{"charges": "+1/0", "above_valence_band_eV": 0.17, "below_conduction_band_eV": 0.01, "kind": "shallow donor"}], "formation_energy_with_fermi_level_at_valence_band_top_eV": {"+1": 0.82, "0": 0.99, "-1": 1.27}, "formation_energy_with_fermi_level_in_mid_gap_eV": 0.91, "growth_for_these_energies": {"favours_the_defect": "most", "chemical_potentials_from_elements_at_0_K_eV": {"H": -0.71}, "in_equilibrium_with": ["H₂ gas at 1000 K and 1 bar"]}}, "ground_state": {"method": "r²SCAN+rVV10", "program": "our DFT code", "energy_above_hull_meV_per_atom": 0, "magnetic_order": "none"}, "notes_on_the_results": {"notes": ["Charges from +1 to −1 were calculated, in a supercell of 54 atoms whose images lie 11.3 Å apart. There, at one mean-value k-point, away from Γ, VASP relaxed 13 defect structures with PBEsol, and then, with r²SCAN+rVV10, the best at each charge that the defect held. A relaxation stops, often at its first step in the second functional, once it is predicted to gain under 4 meV more in the first or 8 meV in the second, and that gain is counted. One that runs out of steps may have up to 50 meV left. The size correction (after Kumagai and Oba) uses a static permittivity of 17 to 24 by axis, from our DFT code's perturbation theory with r²SCAN. That functional gives this crystal next to no gap, so the permittivity is a rough one, from a coarse k-mesh that avoids the points of high symmetry.", "Aligned by the mean electrostatic potential, HSE06's valence-band top lies 0.13 eV below r²SCAN+rVV10's, and its conduction-band bottom 0.05 eV above r²SCAN+rVV10's, whose gap is 0.00 eV with the supercell's settings. Since its bands meet or nearly do, r²SCAN+rVV10's edges needn't be the same states as HSE06's, so whatever rests on them is rough. Spin–orbit coupling is left out, and may narrow that gap by up to a few tenths of an eV. Unless it is said below, a deep level stays put while those edges move, so its depth changes by that edge's shift.", "The level (+1/0) is shallow: no deeper state of its electron was found by a search that began in PBEsol, and a hydrogen-like model with a calculated band mass of 0.25 free-electron masses binds it by under 0.01 eV. No negative state was found to be stable in the gap (though the crossing (+1/−1) lies only 0.05 eV inside the conduction band).", "At a charge of +1, it has 1 Ge at 1.64 Å.", "At a charge of −1 it or the atoms near it can rearrange, but the best such structure that was found misses being stable by 0.11 eV where it comes nearest: it has 4 Y at 2.23 to 2.49 Å and 2 Ge at 2.67 Å.", "These further numbers aren't settled. A state at a charge of 0 isn't counted, since some of the charge is in a band. If it is counted, then by r²SCAN+rVV10's own states, at +1, 0 and −1, (+1/0) lies 0.02 eV inside the conduction band. A carrier in a wide orbital is counted from its band edge there, and moves with it from r²SCAN to HSE06. The energy of so spread an electron depends on the cell. At its one k-point, the perfect crystal's lowest empty level lies 0.17 eV above the conduction-band bottom.", "Only its likeliest places were calculated, so a lower one may have been missed. With so narrow a gap in r²SCAN the bands are far from parabolic, so the band mass is rough, and so is a shallow level's depth. Only the nearest neighbours are listed, so longer bonds may be left out.", "The remaining notes are on the crystal's structure and ground state.", "The ground state's bands, in r²SCAN+rVV10, touch or overlap only slightly, and that functional can close a real gap."]}, "run_times": {"this_property": ["Our DFT code, r²SCAN single point (9 atoms, 36 k-points): 16 s on 4 vCPUs (Intel Xeon).", "Our DFT code, r²SCAN single point (9 atoms, 300 k-points): 16 s on 16 vCPUs (Intel Xeon).", "Our DFT code, r²SCAN single point with band energies, 2 runs (9 atoms, 180 k-points): 9 s (bands at 27 k-points) and 21 s (bands at 233 k-points) on 16 vCPUs.", "Our DFT code, r²SCAN single point with band energies (9 atoms, 81 k-points, bands at 4 k-points): 22 s on 4 vCPUs (Intel Xeon).", "Our DFT code, HSE06 single point with band energies, 2 runs (9 atoms, 81 k-points, bands at 5 k-points): 3.5 to 4.8 min each on 16 vCPUs.", "Our DFT code, r²SCAN DFPT permittivity and Born charges with their ground state (9 atoms, 30 k-points): 2.5 min on 16 vCPUs (Intel Xeon).", "Our DFT code, r²SCAN DFPT Γ-point phonons with their ground state (9 atoms, 30 k-points): 4.7 min on 16 vCPUs (AMD EPYC).", "pydefect, finite-size charge corrections, 13 runs: 2 to 3 s each on 4 vCPUs, summing to 29 s.", "Its runs, timed or not, include those on the perfect crystal, and any on an element, but not those behind its hull of competing phases."]}}